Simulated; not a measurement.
{"formula": "Mg2PtSi2", "space_group": "P4/mbm", "property": "electric field gradients and quadrupole couplings", "method": {"name": "r²SCAN", "program": "dft", "known_error": "These runs use's own PAW data, which differ from the ground state's."}, "notes": ["The gradients are for atoms at rest. Vzz is the tensor's principal value of largest size. A coupling is the size of eQVzz/h, for the isotope's tabulated quadrupole moment Q (Stone, IAEA, INDC(NDS)-0833, 2021).", "Spin–orbit coupling is left out, which can move the gradients at and beside Pt. In our tests it moved some heavy elements' by next to nothing, and Bi's in Bi₂Se₃ by over half.", "We haven't compared a gradient at Pt with measurement, so the known error doesn't cover it."], "caution": "Some of these results are doubtful; see the notes after them.", "values": {"sites": {"Mg": {"Vzz_1e21_V_per_m2": -0.65, "asymmetry": 1.0, "isotope": "25Mg", "quadrupole_coupling_size_MHz": 3.12, "highest_NQR_line_MHz": 0.826}, "Pt": {"Vzz_1e21_V_per_m2": 21.7, "asymmetry": 0.0, "Vzz_axis": "along c"}, "Si": {"Vzz_1e21_V_per_m2": -1.47, "asymmetry": 0.92}}}, "structure": {"cell": {"a": 6.211, "c": 4.334}, "sites": [["Mg", "4g", 0.1754, 0.6754, 0], ["Pt", "2b", 0, 0, 0.5], ["Si", "4h", 0.3664, 0.8664, 0.5]], "relaxed_in": "r²SCAN", "starting_structure": "a calculated one from the Alexandria database"}, "ground_state": {"method": "r²SCAN", "program": "dft", "energy_above_hull_meV_per_atom": 28, "magnetic_order": "none"}, "notes_on_the_results": {"notes": ["By Löwdin's projections in the DFT code, Pt's d orbitals hold 9.08 electrons, and dxy + dx²−y² − (dxz + dyz)/2 − dz² is −0.34, with z along the axis of Vzz. These counts move charge from anions to cations, so they compare only between sites with like neighbours, and to about 0.03 electron. A positive imbalance makes Vzz more positive, but uneven p orbitals, which aren't counted, often outweigh it.", "The gradient at Pt is what is left of large parts that cancel.", "At Mg and Si, a coarser mesh of k-points may change the gradient by up to a quarter, or by 0.04 × 10²¹ V/m² where it is small.", "Where the asymmetry is near 1, Vzz's sign and axis say little.", "The remaining notes are on the crystal's structure and ground state.", "Another structure of this formula, one from OQMD in space group C2/m, lies 19 meV per atom below the crystal."]}, "run_times": {"this_property": ["r²SCAN single point with electric field gradients (10 atoms, 2,420 k-points): 43 s on 4 vCPUs (Intel Xeon).", "r²SCAN single point with electric field gradients on a coarser k-mesh as a check (10 atoms, 1,152 k-points): 27 s on 4 vCPUs (Intel Xeon).", "r²SCAN single point (10 atoms, 504 k-points): 17 s on 4 vCPUs (AMD EPYC).", "Together these used 5.8 vCPU-minutes."]}}